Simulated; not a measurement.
{"formula": "Ag2Al13", "space_group": "P-1", "property": "electric field gradients and quadrupole couplings", "method": {"name": "r²SCAN", "program": "dft", "known_error": "In our tests on 74 crystals, 83 quadrupole couplings of various elements lay typically 10% from the measured ones, and within 25% four times in five, though small ones can be far off."}, "caution": "Some of these results are doubtful; see the notes after them.", "structure": {"cell": {"a": 4.907, "b": 6.435, "c": 8.448, "alpha": 102.91, "beta": 106.84, "gamma": 97.84}, "sites": [["Ag", "2i", 0.3923, 0.7973, 0.5333], ["Al", "1a", 0, 0, 0], ["Al", "2i", 0.0035, 0.0013, 0.3316], ["Al", "2i", 0.1992, 0.3985, 0.2636], ["Al", "2i", 0.2017, 0.3989, 0.9341], ["Al", "2i", 0.1989, 0.4002, 0.6019], ["Al", "2i", 0.3988, 0.799, 0.8676], ["Al", "2i", 0.4017, 0.7977, 0.1987]], "relaxed_in": "r²SCAN", "starting_structure": "a calculated one from the Alexandria database"}, "values": {"sites": null}, "ground_state": {"method": "r²SCAN", "program": "dft", "energy_above_hull_meV_per_atom": 38, "magnetic_order": "none"}, "notes_on_the_results": {"notes": ["The gradients are for atoms at rest. Vzz is the tensor's principal value of largest size, in 10²¹ V/m², and η its asymmetry. C_Q is the size of eQVzz/h, for ²⁷Al, which has spin 5/2 and Q = +146.6 mb (Stone, IAEA, INDC(NDS)-0833, 2021). A site's number counts its element's sites in the structure's order. None is given as a value, since a gradient at Al didn't settle.", "At Al1, Vzz = +0.177 at 73° to its shortest bond (to Al) and η = 0.58, so ²⁷Al has C_Q = 0.626 MHz and its highest NQR line at 0.177 MHz. A coarser mesh of k-points changes it by 25%.", "At Al2, Vzz = +0.35 at 86° to its shortest bond (to Al) and η = 0.67, so ²⁷Al has C_Q = 1.24 MHz and its highest NQR line at 0.347 MHz. A coarser mesh of k-points changes it by 12%.", "At Al3, Vzz = −0.51 at 35° to its shortest bond (to Al) and η = 0.30, so ²⁷Al has C_Q = 1.82 MHz and its highest NQR line at 0.537 MHz. A coarser mesh of k-points changes it by 9%.", "The gradient at Al4 didn't settle, since its Vzz of about +0.22 changes by 0.06 on a coarser mesh of k-points.", "At Al5, Vzz = −0.49 at 59° to its shortest bond (to Ag) and η = 0.54, so ²⁷Al has C_Q = 1.74 MHz and its highest NQR line at 0.496 MHz. A coarser mesh of k-points changes it by 7%.", "At Al6, Vzz = +0.22 along its bonds to Ag and Al and η = 0.82, so ²⁷Al has C_Q = 0.785 MHz and its highest NQR line at 0.214 MHz. A coarser mesh of k-points changes it by 18%.", "At Al7, Vzz = −0.25 at 77° to its shortest bond (to Al) and η = 0.79, so ²⁷Al has C_Q = 0.885 MHz and its highest NQR line at 0.242 MHz. A coarser mesh of k-points changes it by 15%.", "By Löwdin's projections, Al2's p orbital along the axis of Vzz holds 0.78 electrons, and the two across it 0.71 each on average; Al3's p orbital along the axis of Vzz holds 0.71 electrons, and the two across it 0.72 each on average; Al5's p orbital along the axis of Vzz holds 0.72 electrons, and the two across it 0.74 each on average. These counts move charge from anions to cations, so they compare only between sites with like neighbours, and to about 0.03 electron. In our tests an imbalance of under 0.2 electron followed the gradient poorly.", "Vzz at other sites: Ag +0.35. Vzz at Ag is unsure, since it changes much with the k-points.", "At another element's site that isn't called unsure, a coarser mesh of k-points may change the gradient by up to a quarter, or by 0.04 × 10²¹ V/m² where it is small."]}, "run_times": {"this_property": ["r²SCAN single point with electric field gradients, 2 runs (15 atoms): 12 s (420 k-points) and 21 s (819 k-points) on 16 vCPUs (AMD EPYC).", "r²SCAN single point (15 atoms, 420 k-points): 18 s on 16 vCPUs (AMD EPYC).", "Together these used 14 vCPU-minutes."]}}